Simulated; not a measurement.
{"formula": "Ag3SbS3", "space_group": "R3c", "property": "refractive index and optical absorption", "method": {"name": "r²SCAN by independent particles, moved to HSE06's gap, without excitons, local fields, phonons or spin–orbit coupling", "program": "dft", "known_error": "In our tests on 54 crystals with direct gaps over 1.2 eV, it missed the refractive index measured below the gap by 3% on average, while Abbe numbers were about a quarter too high, and absorption near the edge was often only half the measured."}, "notes": ["Local fields, which are strong in a molecule or a molecular ion, would lower the index most along its bonds, and can halve the birefringence. If p, d or f levels of Sb form a band edge, spin–orbit coupling mixes them, which can brighten a weak or forbidden transition, though not one that parity forbids, and can shrink the spread between polarisations.", "The onsets share the error of HSE06's gap. In our tests on 80 compounds of Cu or Ag, HSE06 missed the measured gap by 0.35 eV on average, and was usually too narrow.", "Coordinates of k are in the reciprocal axes of the conventional cell.", "The remaining notes are on the crystal's structure and ground state.", "A real form can lie above another if it is made at high pressure or temperature. DFT can also misrank two forms, as r²SCAN puts rutile above anatase, and hcp Co above bcc.", "r²SCAN puts Cu's and Ag's filled d levels too high, so such a compound's gap is typically 0.6 to 1.1 eV too narrow, and can close."], "caution": "Some of these results are doubtful; see the notes after them.", "values": {"refractive_index_at_long_wavelengths": 2.76, "electronic_permittivity": 7.61, "refractive_index_at_589_nm": 3.09, "refractive_index_at_589_nm_by_polarisation": {"across c": 3.16, "along c": 2.95}, "birefringence_at_long_wavelengths": 0.134, "birefringence_at_589_nm": 0.21, "abbe_number": null, "onset_of_direct_absorption_at_1_per_μm_eV": 2.5, "onset_above_band_gap_eV": 0.85, "onset_of_direct_absorption_at_10_per_μm_eV": 2.81, "direct_absorption_at_589_nm_per_μm": 0, "efficiency_of_an_ideal_solar_cell_0.5_μm_thick_by_direct_absorption_percent": 8.4}, "measured": ["The measured refractive index is 2.88, for light of 671 nm polarised along c (quoted by Fleischer et al., U.S. Geological Survey Bulletin 1627, 1984).", "The measured refractive index is 3.08, for light of 671 nm polarised in the basal plane (quoted by Fleischer et al., U.S. Geological Survey Bulletin 1627, 1984).", "An index that is measured with visible or near-infrared light lies above its long-wavelength limit, and the more so the nearer the light is to the gap.", "Measured: refractive index 3.1 (pyrargyrite, at 589 nm).", "Measured: refractive index 3.084 (pyrargyrite, single crystal, at 670.8 nm, in the basal plane, 298 K).", "Measured: refractive index 2.881 (at 671 nm, along c, lithium light).", "Measured: refractive index 3.084 (pyrargyrite, at 671 nm, in the basal plane).", "Measured: size of the birefringence 0.2 (pyrargyrite, single crystal, at 589 nm).", "Measured: size of the birefringence 0.2 (pyrargyrite, at 589 nm, uniaxial negative)."], "structure": {"cell": {"a": 10.931, "c": 9.261}, "sites": [["Ag", "18b", 0.0415, 0.4139, 0], ["Sb", "6a", 0, 0, 0.1333], ["S", "18b", 0.2135, 0.441, 0.6656]], "relaxed_in": "r²SCAN", "starting_structure": "a measured one from the Crystallography Open Database"}, "ground_state": {"method": "r²SCAN", "program": "dft", "energy_above_hull_meV_per_atom": 9, "magnetic_order": "none"}, "notes_on_the_results": {"notes": ["Every transition is moved up by 0.57 eV, which makes the least direct gap 2.32 eV, as in HSE06. The band gap in HSE06 is 1.65 eV, and without phonons nothing is absorbed between the two.", "The transition across r²SCAN's least direct gap, at a point near k = (0.13, 0.1, 0), is weak: its Kane energy 2|p|²/m is 0.08 eV, as a mean over polarisations (0.12 across c and 0.00 along c). The first transition at that point whose mean Kane energy is 1 eV or more lies 1.12 eV higher.", "Some polarisation reaches 1 per μm at 2.41 eV, and at 2.72 eV all of them do, a spread of 0.31 eV. By axis, it is first reached at 2.41 eV across c and 2.72 eV along c.", "Up to 9 eV, the mean ε₂, smoothed, has a peak of 9.8 at 3.8 eV.", "The mean index rises by 0.4083 from 656 to 486 nm, for an Abbe number of 5.1, which doesn't count, since the crystal absorbs at or near those wavelengths.", "Sunlight (AM1.5G) offers 24.0 mA/cm² above the band gap of 1.65 eV, of which a film 500 nm thick on a mirror, with no reflection at its front, absorbs 6.9 by direct transitions. With only the radiative loss of a perfect absorber with that gap, a film's efficiency would be 8.4%. With so indirect a gap a real film also absorbs with a phonon's help, as silicon does, and could be far more efficient.", "Spin–orbit coupling, which is left out, narrows the least direct gap by 0.14 eV, and may move the onsets by as much.", "The remaining notes are on the crystal's structure and ground state.", "Its cell's c ends 6% longer than in the measured structure from which it began, which is beyond the usual error.", "The crystal lies 9 meV per atom above another structure of this formula, a measured one (COD 9009268) in space group P2_1/c."]}, "run_times": {"this_property": ["HSE06 single point with band energies (14 atoms, 54 k-points, bands at 3 k-points): 58 s on 16 vCPUs (AMD EPYC).", "r²SCAN single point with independent-particle optics, 2 runs (14 atoms, 4×4×4 k-mesh): 24 s (1 k-point for the optics, 24 empty bands) and 5.9 min (60 empty bands) on 4 vCPUs (AMD EPYC).", "Together these used 41 vCPU-minutes."]}}